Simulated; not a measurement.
{"formula": "La8Ni2Ir", "space_group": "C2/m", "property": "orbital make-up of the electronic states", "method": {"name": "r²SCAN, with Löwdin's projections of the states", "program": "our DFT code", "known_error": "In our tests on 61 crystals, our DFT code and VASP agreed within 0.05 eV on a centre and 1 point on a share nine times in ten, but another choice of orbitals often changes a share by 10 to 60% of itself, and typically moves a centre by 0.1 eV, or by 0.3 for an early metal's d and 0.7 for a metal's p."}, "notes": ["Our DFT code projects the states on free atoms' orbitals, made orthogonal by Löwdin's method, and our own script averages over energy, so counts and shares are approximate.", "The values leave out spin–orbit coupling."], "caution": "Some of these results are doubtful; see the notes after them.", "structure": {"cell": {"a": 19.314, "b": 3.963, "c": 9.216, "beta": 93.89}, "sites": [["La", "4i", 0.1009, 0, 0.547], ["La", "4i", 0.1535, 0, 0.962], ["La", "4i", 0.273, 0, 0.6701], ["La", "4i", 0.4866, 0, 0.7885], ["Ni", "4i", 0.3313, 0, 0.2695], ["Ir", "2a", 0, 0, 0]], "relaxed_in": "r²SCAN", "starting_structure": "a calculated one from the Alexandria database"}, "values": {"filled_shells": null, "shares_at_the_fermi_level_percent": null}, "ground_state": {"method": "r²SCAN", "program": "our DFT code", "energy_above_hull_meV_per_atom": 42, "magnetic_order": "ferromagnetic", "kind_of_order_is_decided_in_this_method": false}, "notes_on_the_results": {"notes": ["A run for this analysis departs from the ground state's: a moment differs by 0.92 μB. So one of the two isn't converged, or they are in different states. For that reason its figures, which follow, don't count as the crystal's values. Filled states per atom, of the shells that this analysis covers, with their centre, and in brackets their mean energies around the 10% and the 90% mark: La 5d, 2.2 electrons at −1.43 eV (−3.13 to −0.21); La 4f, 0.1 electrons at −1.52 eV (−3.11 to −0.14); Ni 3d, 8.8 electrons at −2.04 eV (−2.34 to −1.52); Ir 5d, 7.9 electrons at −3.01 eV (−3.56 to −2.47). Energies are from the Fermi level, and states are counted down to −12 eV, or −17 for La 5d. A shell may have gaps between its marks, and a little weight in a distant band can pull either one far out. The d shell of La is wide enough to take in part of its neighbours' states, so its count can be too high. The f shell of La is empty in the free atom, so what is counted in it is mixed in from other states, and depends much on the projection.", "A run for this analysis departs from the ground state's: a moment differs by 0.92 μB. So one of the two isn't converged, or they are in different states. For that reason its figures, which follow, don't count as the crystal's values. States at the Fermi level, per eV and per atom of each element: La 5d 0.925, La 4f 0.091, Ni 3d 0.207 and Ir 5d 0.119. So the states there are 74% La 5d, 7% La 4f, 4% Ni 3d, 1% Ir 5d and 14% in other orbitals. The d shell of La is wide enough to take in part of its neighbours' states, so its share can be too high. The f shell of La is empty in the free atom, so its share depends much on the projection. All the states, of both spins, per eV and atom: 0.912 at the Fermi level. Below it they average 1.020 over 0.3 eV and 0.952 over 1.5 eV, and above it 1.171 and 1.436. Within 1.5 eV of the Fermi level, and averaged over about 0.1 eV, that density is highest (1.87) at the upper end of that range. It is lowest (0.58) at the lower end of that range.", "The remaining notes are on the crystal's structure and ground state.", "The magnetic order is undecided, since the lowest states are too close to rank with confidence. DFT often gives a metal weak moments that the real one lacks, so this one's may not be real."]}, "run_times": {"this_property": ["Our DFT code, r²SCAN single point with density of states, 4 runs (11 atoms, 2,023-point k-mesh for the density of states, spin-polarised): from 8.9 min (324 k-points) to 26 min (1,176 k-points) on 16 vCPUs (AMD EPYC), summing to 70 min."]}}